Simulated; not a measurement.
{"formula": "MgZrPt6", "space_group": "P4/mmm", "property": "orbital make-up of the electronic states", "method": {"name": "r²SCAN, with Löwdin's projections of the states", "program": "our DFT code", "known_error": "In our tests on 61 crystals, our DFT code and VASP agreed within 0.05 eV on a centre and 1 point on a share nine times in ten, but another choice of orbitals often changes a share by 10 to 60% of itself, and typically moves a centre by 0.1 eV, or by 0.3 for an early metal's d and 0.7 for a metal's p."}, "notes": ["Our DFT code projects the states on free atoms' orbitals, made orthogonal by Löwdin's method, and our own script averages over energy, so counts and shares are approximate.", "A shell's centre is the mean energy of the middle 80% of its filled states, over all its element's atoms, and its marks are the means around their 10% and 90% points. Its count includes its share of the bonds, so a formally empty shell has one too.", "Energies are from the Fermi level, and states are counted down to −12 eV, or −17 for Zr 4d. A shell may have gaps between its marks, so its centre is a mean and needn't be a level. Weight in a distant band can pull a mark far out, and the centre too.", "Densities of states are of both spins, and are converged to about 5%, except beside narrow peaks and in dips. Those at the Fermi level are averaged over about 0.1 eV, so beside a steep edge they take in its tail.", "The rest of the states lies in shells that aren't named, such as most elements' outer s, or in no orbital, as between the atoms. Most metals' empty p shells aren't projected on, so their neighbours' counts and shares take in part of that weight.", "These states are calculated without spin–orbit coupling, which would split Pt 5d."], "structure": {"cell": {"a": 3.988, "c": 7.893}, "sites": [["Mg", "1a", 0, 0, 0], ["Zr", "1b", 0, 0, 0.5], ["Pt", "1c", 0.5, 0.5, 0], ["Pt", "1d", 0.5, 0.5, 0.5], ["Pt", "4i", 0, 0.5, 0.2472]], "relaxed_in": "r²SCAN", "starting_structure": "a calculated one from the Alexandria database"}, "values": {"filled_shells": {"Zr 4d": {"electrons_per_atom": 3.0, "centre_eV": -3.6, "lower_mark_eV": -6.2, "upper_mark_eV": -0.7}, "Pt 5d": {"electrons_per_atom": 9.0, "centre_eV": -3.4, "lower_mark_eV": -5.7, "upper_mark_eV": -1.1}}, "states_at_the_fermi_level_per_eV_per_atom": 0.68, "mean_states_per_eV_per_atom_in_ranges_from_the_fermi_level": {"−1.5 to 0 eV": 0.8, "−0.3 to 0 eV": 0.74, "0 to 0.3 eV": 0.5, "0 to 1.5 eV": 0.19}, "shares_at_the_fermi_level_percent": {"Pt 5d": 86, "Zr 4d": 3, "the rest": 10}, "states_at_the_fermi_level_per_eV_per_atom_of_its_element": {"Zr 4d": 0.17, "Pt 5d": 0.79}}, "ground_state": {"method": "r²SCAN", "program": "our DFT code", "energy_above_hull_meV_per_atom": 0, "magnetic_order": "none"}, "notes_on_the_results": {"notes": ["Within 1.5 eV of the Fermi level the density of states, per eV and atom and averaged over about 0.1 eV, is highest (1.19) at the lower end of that range. Within 1.5 eV of the Fermi level it is lowest (0.048) at +0.95 eV."]}, "run_times": {"this_property": ["Our DFT code, r²SCAN single point with density of states (8 atoms, 405 k-points, 2,601-point k-mesh for the density of states): 13 s on 16 vCPUs (AMD EPYC)."]}}